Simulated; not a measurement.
{"formula": "BaFe2Se3", "space_group": "Pm", "property": "band gap and magnetic moments under pressure", "method": {"name": "r²SCAN+rVV10, from cells of slightly less and more volume with the shape and atoms relaxed, at 0 K", "program": "dft", "known_error": "In our tests of r²SCAN on nine mostly stiff crystals without moments, the gap's dE/d ln V was on average 1.0 eV from the measured one and its dE/dP 7 meV per GPa, though a soft crystal's error per GPa can be many times that, and those tests say nothing of a magnet's slopes."}, "notes": ["The remaining notes are on the crystal's structure and ground state.", "r²SCAN's large moments can open a gap in a chalcogenide or pnictide of Fe, Co or Ni that is really a metal, as FeSe is, though a real gap may also be over twice as wide.", "r²SCAN+rVV10 can choose the wrong magnetic order, or give one to a crystal that really has none."], "structure": {"cell": {"a": 7.526, "b": 5.403, "c": 7.591, "beta": 106.54}, "sites": [["Ba", "1a", 0, 0, 0], ["Ba", "1b", 0.3607, 0.5, 0.6459], ["Fe", "2c", 0.5244, 0.234, 0.2003], ["Fe", "2c", 0.8362, 0.2366, 0.457], ["Se", "1a", 0.102, 0, 0.4536], ["Se", "1a", 0.4504, 0, 0.9199], ["Se", "1a", 0.5674, 0, 0.4957], ["Se", "1b", 0.2673, 0.5, 0.1927], ["Se", "1b", 0.7815, 0.5, 0.1848], ["Se", "1b", 0.912, 0.5, 0.7267]], "relaxed_in": "r²SCAN+rVV10", "starting_structure": "a calculated one from the Materials Project"}, "values": {"gap_slope_with_pressure_meV_per_GPa": -89.0, "gap_slope_with_log_volume_eV": 3.26, "least_direct_gap_slope_with_log_volume_eV": 2.87, "log_moment_slope_with_log_volume": 0.2, "hydrostatic_bulk_modulus_GPa": 36.6}, "measured": ["Measured on BaFe2Se3 (Pnma): bulk modulus 33 GPa (powder, synchrotron X-ray diffraction in a diamond anvil cell with helium)."], "ground_state": {"method": "r²SCAN+rVV10", "program": "dft", "energy_above_hull_meV_per_atom": 0, "band_gap_eV": 0.9, "magnetic_order": "antiferromagnetic"}, "notes_on_the_results": {"notes": ["With 2% less and more volume (steps of 0.02 in ln V), and the shape and atoms relaxed, in the same magnetic order, the pressure changes by +0.79 and −0.68 GPa, which is a bulk modulus of 36.6 GPa. Each 1% of volume changes a by 0.52%, b by 0.13% and c by 0.38%, and the angles too.", "The r²SCAN+rVV10 gap changes by −67 meV when squeezed and by +64 meV when stretched, so dE/d ln V is 3.26 eV and dE/dP is −89.0 meV per GPa.", "The least direct gap changes by −59 meV when squeezed and by +56 meV when stretched, so its dE/d ln V is 2.87 eV and its dE/dP is −78.4 meV per GPa.", "The integral of the spin density's size, which is 1.22 μB per atom, changes by −0.41% when squeezed and by +0.38% when stretched, so d ln m/d ln V is 0.20.", "The remaining notes are on the crystal's structure and ground state.", "The crystal's relaxation began in space group Cmcm with 12 atoms in the primitive cell, and didn't keep that symmetry."]}, "run_times": {"this_property": ["r²SCAN+rVV10 relaxation in a fixed cell, 9 runs (24 atoms, 64 k-points, spin-polarised): from 57 s (2 steps) to 2.1 min (6 steps) on 16 vCPUs (AMD EPYC), summing to 14 min.", "r²SCAN+rVV10 single point with band energies, 3 runs (24 atoms, 64 k-points, bands at 28 k-points, spin-polarised): 49 to 68 s each on 16 vCPUs (AMD EPYC), summing to 3.1 min.", "Together these used 4.6 vCPU-hours."]}}